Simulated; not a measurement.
{"formula": "Hf3NbRu4", "space_group": "Pmmm", "property": "optical response and colour of a metal", "method": {"name": "r²SCAN", "program": "dft", "known_error": "In our tests on 21 metals, its reflectance near 633 nm missed the measured one by 4 percentage points in the median, but by 19 to 28 in copper, TiN and AuAl₂, and in an earlier test by 38 in VN."}, "notes": ["The spectrum is that of independent particles, without local fields or spin–orbit coupling. The free electrons' damping isn't calculated, but taken as 0.1 eV. The transitions between bands are smeared by 0.1 eV, and their lifetimes, which would smooth peaks and dips, are left out.", "A reflectance is a flat surface's at normal incidence, and the colour is that of its mirror reflection in daylight. They and ε are means over polarisations. The film is free-standing and has that mean ε, and the sunlight is AM1.5G. The sphere is far smaller than the wavelength, and a value for a range is a mean over photon energy.", "The lowest plasmon is taken as the first energy at which ε₁ rises through zero with an ε₂ under 2, or under 5 if that zero is sharp. The strongest peak of energy loss can lie far higher. Over 8 eV ε₁ often grazes zero, so the plasmon can be many eV wide, and another zero could have counted. Its energy hasn't been tested against measurement."], "structure": {"cell": {"a": 3.21, "b": 4.544, "c": 9.079}, "sites": [["Hf", "1a", 0, 0, 0], ["Hf", "2r", 0, 0.5, 0.2524], ["Nb", "1c", 0, 0, 0.5], ["Ru", "1f", 0.5, 0.5, 0], ["Ru", "1h", 0.5, 0.5, 0.5], ["Ru", "2s", 0.5, 0, 0.254]], "relaxed_in": "r²SCAN", "starting_structure": "a calculated one from the Alexandria database"}, "values": {"unscreened_plasma_energy_of_free_electrons_eV": 4.21, "least_unscreened_plasma_energy_over_polarisations_eV": 3.2, "polarisation_of_plasmon_and_onset": "along a", "lowest_plasmon_eV": 12.98, "interband_onset_eV": null, "reflectance_percent": {"450 nm": 52, "550 nm": 52, "633 nm": 53, "650 nm": 52}, "permittivity_at_633_nm": {"ε1": 11, "ε2": 25}, "interband_ε2": {"0.5 eV": 54, "0.75 eV": 45, "1 eV": 33, "1.25 eV": 25, "1.5 eV": 21, "2 eV": 25, "3 eV": 21, "5 eV": 15}, "colour_CIELAB": {"L*": 77, "a*": 0, "b*": 0, "C*": 0}, "sunlight_absorbed_by_an_opaque_piece_percent": 45, "daylight_through_a_10_nm_film_percent": 18, "width_of_hyperbolic_range_eV": 0.0, "absorption_of_a_small_sphere_in_water_um2_per_um3": {"400 to 700 nm": 9.6, "700 to 1350 nm": 5.0}, "mean_interband_ε2_from_800_to_2500_nm": 34}, "ground_state": {"method": "r²SCAN", "program": "dft", "energy_above_hull_meV_per_atom": 28, "magnetic_order": "none"}, "notes_on_the_results": {"notes": ["The free electrons' plasma energy is 4.21 eV (4.7 along a, 4.5 along b and 3.2 along c). The plasmon is given for light polarised along a, where the crystal conducts best. That polarisation's ε₁ first rises through zero at 1.13 eV, but with an ε₂ of 27 that is too damped to count as a plasmon. The lowest zero that is sharp, or has little loss, is the plasmon at 12.98 eV.", "For light polarised along a, the ε₂ of the transitions between bands is already over 1 at 0.3 eV, the lowest energy that is looked at, so no onset is given. A clear window, in which it stays under 1 just above the plasmon, is looked for only where the plasmon lies under 5 eV.", "The absorption of a small sphere of it in water has no strong, clear peak between 0.5 and 5 eV, but rises to 36 μm² per μm³ by 5 eV. The sphere's plasmon needs ε₁ near −3.5 and a small ε₂.", "From 0.34 eV to 0.85 eV, ε₁ is negative for one polarisation and positive for another, and that is the widest of several such stretches. But to count as hyperbolic it has to be larger in size than ε₂ in both, and no such range is 0.05 eV wide. Within that stretch it comes nearest at 0.68 eV, where ε is −22 + 48i along a, −21 + 45i along b and 15 + 65i along c."]}, "run_times": {"this_property": ["r²SCAN single point with independent-particle optics (8 atoms, 448 k-points, 224-point k-mesh for the optics, 160 bands, k·p interpolation between the k-points): 3.5 min on 4 vCPUs (AMD EPYC)."]}}